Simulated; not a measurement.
{"formula": "La2Ir4AlSi3", "space_group": "P-4m2", "property": "Mössbauer parameters", "of": {"nucleus": "193Ir"}, "method": {"name": "r²SCAN", "program": "dft", "known_error": "These runs use's own PAW data, which differ from the ground state's."}, "notes": ["Spin–orbit coupling is left out, which can move the gradients at and beside Ir. In our tests it moved some heavy elements' by next to nothing, and Bi's in Bi₂Se₃ by over half."], "values": {"sites": {"Ir1": {"isomer_shift_mm_per_s": 0.02, "quadrupole_splitting_mm_per_s": 1.45, "Vzz_1e21_V_per_m2": 9.4, "asymmetry": 0, "Vzz_axis": "along c"}, "Ir2": {"isomer_shift_mm_per_s": 0.03, "quadrupole_splitting_mm_per_s": 1.32, "Vzz_1e21_V_per_m2": 8.55, "asymmetry": 0, "Vzz_axis": "along c"}, "Ir3": {"isomer_shift_mm_per_s": 1.38, "quadrupole_splitting_mm_per_s": 3.05, "Vzz_1e21_V_per_m2": 19.8, "asymmetry": 0.05, "Vzz_axis": "at right angles to c"}}, "mean_isomer_shift_mm_per_s": 0.7}, "structure": {"cell": {"a": 4.183, "c": 10.182}, "sites": [["La", "2g", 0, 0.5, 0.2526], ["Ir", "1a", 0, 0, 0], ["Ir", "1b", 0.5, 0.5, 0], ["Ir", "2g", 0, 0.5, 0.6348], ["Al", "1c", 0.5, 0.5, 0.5], ["Si", "1d", 0, 0, 0.5], ["Si", "2g", 0, 0.5, 0.8756]], "relaxed_in": "r²SCAN", "starting_structure": "a calculated one from the Alexandria database"}, "ground_state": {"method": "r²SCAN", "program": "dft", "energy_above_hull_meV_per_atom": 16, "magnetic_order": "none"}, "notes_on_the_results": {"notes": ["The parameters are for atoms at rest. Velocities are for the γ ray of 73 keV. The splitting has the sign of eQVzz, for the ground level's tabulated quadrupole moment Q of +751 mb (Stone, IAEA, INDC(NDS)-0833, 2021). A site's number counts its element's sites in the structure's order.", "By Löwdin's projections in the DFT code, Ir1's d orbitals hold 8.08 electrons, and dxy + dx²−y² − (dxz + dyz)/2 − dz² is −0.22, with z along the axis of Vzz; Ir2's d orbitals hold 8.07 electrons, and dxy + dx²−y² − (dxz + dyz)/2 − dz² is −0.20, with z along the axis of Vzz; Ir3's d orbitals hold 8.16 electrons, and dxy + dx²−y² − (dxz + dyz)/2 − dz² is −0.06, with z along the axis of Vzz. These counts move charge from anions to cations, so they compare only between sites with like neighbours, and to about 0.03 electron. A positive imbalance makes Vzz more positive, but uneven p orbitals, which aren't counted, often outweigh it.", "The isomer shift is against Ir metal, from the density at the nucleus by a straight line that is fitted to the measured shifts of 7 sites. So few sites make the known error itself unsure, and five of them are complex ions, which we calculated in salts of our own choice."]}, "run_times": {"this_property": ["r²SCAN single point with electric field gradients (10 atoms, 2,250 k-points): 3.4 min on 4 vCPUs (Intel Xeon).", "r²SCAN single point with electric field gradients on a coarser k-mesh as a check (10 atoms, 1,024 k-points): 69 s on 4 vCPUs (Intel Xeon).", "r²SCAN single point (10 atoms, 486 k-points): 35 s on 4 vCPUs (AMD EPYC).", "Together these used 20 vCPU-minutes."]}}